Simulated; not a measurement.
{"formula": "MnIn2SnO6", "space_group": "R3", "property": "surface energy and band edges", "of": {"face": "(0 0 0 1)", "terminations": ["In, with 3 O at 0.85 Å and Sn at 1.78 Å beneath it as cut", "Mn, with 3 O at 0.84 Å beneath it as cut"]}, "method": {"name": "r²SCAN+U (U = 1.7 eV on Mn) on a slab, with HSE06 for the band edges that are marked so", "program": "dft"}, "notes": ["The cut breaks 11.7 In–O (2.27 Å) and 11.7 Mn–O (2.34 Å) bonds per nm², for the two new faces together.", "The slab's two sides differ, so its energy and stress are their means, and any pair of numbers is in the order of the terminations.", "With a U, the d or f electrons at a face may have several states, and no other was sought.", "The slab is bare and stoichiometric. A learned potential (PET-OMat) chose its cut and starting positions, from which r²SCAN+U relaxed it, with its middle held.", "The values leave out spin–orbit coupling.", "The remaining notes are on the crystal's structure and ground state.", "In our tests on oxides of divalent Mn or Ni, the gap in r²SCAN with a U was mostly too narrow, by up to 1.8 eV.", "r²SCAN+U can choose the wrong magnetic order, or give one to a crystal that really has none."], "caution": "Some of these results are doubtful; see the notes after them.", "values": {"mean_surface_energy_J_per_m2": null, "ionisation_energy_eV": null, "electron_affinity_eV": null}, "structure": {"cell": {"a": 5.446, "c": 14.479}, "sites": [["Mn", "3a", 0, 0, 0], ["In", "3a", 0, 0, 0.2171], ["In", "3a", 0, 0, 0.7208], ["Sn", "3a", 0, 0, 0.5107], ["O", "9b", 0.0007, 0.7104, 0.6086], ["O", "9b", 0.0175, 0.3163, 0.1126]], "relaxed_in": "r²SCAN+U (U = 1.7 eV on Mn)", "starting_structure": "a calculated one from the Alexandria database", "slab": {"atoms": 100, "thickness_A": 24.1, "surface_cell": {"a": 5.45, "b": 9.43, "gamma": 90.0}}}, "ground_state": {"method": "r²SCAN+U", "program": "dft", "energy_above_hull_meV_per_atom": 17, "magnetic_order": "antiferromagnetic"}, "notes_on_the_results": {"notes": ["The slab, or the cell that it's set against, may not have kept the crystal's state of spins and orbitals, since the slab has under a quarter of that cell's gap. So its figures are unreliable, and none is given as a value."], "on_the_method": {"known_error": "None applies, since it gives no value."}}, "run_times": {"this_property": ["The learned potential PET-OMat, first guess at the structure, which DFT may not use (20 atoms): 6 s on 4 vCPUs (AMD EPYC).", "The learned potential PET-OMat, screening and relaxations of candidate slabs, 6 runs: from 52 s (at most 96 atoms, 1 face) to 9.5 min (at most 200 atoms, 6 faces) on 16 vCPUs, summing to 19 min.", "r²SCAN+U single point, 28 runs (spin-polarised): from 16 s (20 atoms, 126 k-points) to 21 min (100 atoms, 60 k-points, cell with vacuum) on 16 vCPUs, summing to 1.8 h.", "r²SCAN+U relaxation in a fixed cell, 5 runs (spin-polarised, cell with vacuum): from 53 s (40 atoms, 12 k-points, 5 steps) to 7.0 min (100 atoms, 28 k-points, 9 steps) on 16 vCPUs (AMD EPYC), summing to 15 min.", "HSE06 single point with band energies (20 atoms, 36 k-points, bands at 3 k-points, spin-polarised): 91 s on 16 vCPUs (AMD EPYC).", "r²SCAN+U single point with band energies, 3 runs (spin-polarised): from 9 s (20 atoms, 36 k-points, bands at 1 k-point) to 2.5 min (60 atoms, 20 k-points, bands at 29 k-points, cell with vacuum) on 16 vCPUs (AMD EPYC), summing to 3.0 min.", "HSE06 single point, 2 runs (spin-polarised, cell with vacuum): 2.5 min (40 atoms, 9 k-points) and 12 min (60 atoms, 12 k-points) on 16 vCPUs (AMD EPYC).", "Together these used 43 vCPU-hours.", "These runs were for 6 cuts of its faces together."]}}